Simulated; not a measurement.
{"title": "First ligand exchange, on amorphous SiO₂ with 4.1 OH per nm²: Si(NCO)₄ binds at O–H and loses NCO as HNCO", "sort": "first ligand exchange", "process": "Steps of this sort occur in a precursor's half-cycle of atomic layer deposition. These molecules and this surface are one of many combinations that were calculated for comparison, and need not be a working process.", "equation": "O–H* + Si(NCO)₄ → O–Si(NCO)₃* + HNCO", "notation": "A star marks what is bound to the surface. NCO is isocyanato.", "surface": "amorphous SiO₂ with 4.1 OH per nm²", "molecules": ["Si(NCO)₄, tetrakis(isocyanato)silane", "HNCO, isocyanic acid"], "series": [{"series": "on several surfaces: Si(NCO)₄ binds at X–H and loses NCO as HNCO", "what_changes": "the surface", "here": "amorphous SiO₂ with 4.1 OH per nm²"}, {"series": "on amorphous SiO₂ with 4.1 OH per nm²: SiL₄ binds at O–H and loses L as HL", "what_changes": "the ligand L", "here": "NCO"}, {"series": "on amorphous SiO₂ with 4.1 OH per nm²: Si(NCO)₄ loses one NCO after another, the first as it arrives from the gas", "what_changes": "the number of ligands already lost", "here": 0}], "method": {"slab": "The slab was cut from a glass that the learned potential PET-MAD-S 1.6 quenched from the melt, and that r²SCAN+rVV10 relaxed to zero stress. Its lower part is held, and the cut bonds there are capped with H or OH. That potential chose which silanols to condense, and annealed the top, and r²SCAN+rVV10 then chose among several forms. This is one patch of 1.5 nm² of one glass, whose sites differ from each other and from other patches'. It has strained small rings, and hollows about 5 Å deep. For this record DFT relaxed all but the 34 held atoms of the slab's 101 (Si₂₉H₁₂O₆₀), in a periodic cell of 12.05 by 12.04 Å at 91° (1.45 nm²) that is 30 Å high. Any DFT that went into making the slab beforehand, as for its lattice constants, was done in our DFT code, another plane-wave PAW code.", "dft": "Plane-wave PAW DFT in VASP 6.6.1, with a cutoff of 500 eV, the Γ point alone, Gaussian smearing of 0.01 eV and a dipole correction. Each gas is one molecule in a box, at the same cutoff. The PAW datasets are VASP's C_GW_new, H_GW, N_GW_new, O_GW_new and Si, whose projectors are applied in real space on slabs. Structures were converged on r²SCAN+rVV10's own forces, to 0.03 eV/Å unless a doubt says otherwise, by our optimiser, in which a learned potential only chooses the next point. Each energy is then a single point from a fresh start, with its total moment held at a whole number. Where a closed shell on a slab had orbitals that polarise easily, or a narrow gap, a start with opposed moments was tried too, and a triplet if that won, if the gap was narrow or, in r²SCAN+rVV10, if one atom had filled and empty levels close together. A molecule with a small gap was tried at other total moments. Other methods began from r²SCAN+rVV10's moments, and on a slab kept an open shell's total. The lowest state is given, and that search can miss a lower one. The values in HSE06-D3(BJ), rev-vdW-DF2 and RPBE are such single points on r²SCAN+rVV10's structures, and not those methods' own minima or saddles. RPBE has no dispersion term, so can put a state that dispersion binds, as it does a large adsorbed molecule, far too high. Short launches in RPBE start each run, seed its spins, and print the charges of r²SCAN+rVV10's orbitals, which they then hold still. Their energies and forces, of which VASP can warn, aren't used.", "search": "Paths were searched with the potential PET-MAD (PET-MAD-S 1.6, learned from r²SCAN without spin), with D3(BJ) added. From 14 choices of reacting atoms it relaxed 276 poses with the bonds half made, tried to climb from 33 of them to saddles, and drove the bonds from 20 other starts, and found 48 paths, repeats included. The choices were of these sorts: at an OH bonded to one Si, with that group's own hydrogen; at an OH bonded to one Si, whose proton is passed on by an OH bonded to one Si. A second learned potential made 190 further searches for saddles and relaxed 200 poses of the adsorbed gas. The path that is given began as the second potential's proposal. 10 of the lowest paths were then tried in DFT. The record gives one that runs downhill from the gas if there is one, and otherwise the lowest, preferring those without side reactions. Each saddle has a negative curvature in DFT, and was followed down on both sides. A lower path, or another reaction altogether, may exist. Any barrier between the gas and the path's start wasn't searched for in DFT.", "clusters": "A value “on a cluster” is the slab's in HSE06-D3(BJ), plus the named method's less HSE06-D3(BJ)'s on C4H8N4O6Si3, which is cut from each structure around the reacting atoms, with H on its 6 cut bonds. A gas is its own cluster. Those runs are PySCF's, all-electron and scalar-relativistic (X2C), with density fitting and no counterpoise correction. The functionals are in x2c-TZVPPall with added diffuse functions, and the VV10 and rVV10 terms are evaluated on densities that were converged without them. Whatever the cluster leaves out, such as most of a molecule's binding by dispersion, stays the hybrid's. As a test of the cut, the change from r²SCAN+rVV10 to HSE06-D3(BJ) in the barrier differs by 0.03 eV between cluster and slab, or 3% of that value. In six other cases, ωB97M-V's values on a cluster lay a mean 0.07 eV (6%) from its values on the whole slab in our DFT code, mostly binding more, and 0.19 eV (25%) for one adsorption.", "zero_point_terms": "They are harmonic, from the vibrations of 19 atoms at and around the reacting bonds, with all the others held. Each is for r²SCAN+rVV10's own states, and needn't suit a method whose value is between others. DFT's are from central differences of 0.03 Å, which soften the turning of an X–H, so that a free H₂'s or HF's reads up to about 200i cm⁻¹. "}, "known_errors": ["This sort of step missed our check against measurements. Against 4 measured apparent activation energies, of silanes with silica's OH and of water with Al–CH₃, with zero-point terms added, r²SCAN+rVV10 was off by 0.27 eV on average (31% of their mean size), and too low in 2. On the same structures the error was 0.26 eV (30%) in HSE06-D3(BJ), 0.28 eV (33%) in rev-vdW-DF2, 0.48 eV (56%) in RPBE. Of 5 differences over 0.3 eV between those cases, r²SCAN+rVV10 had the right sign in 3, and was off by 0.45 eV (55%) on average. One reference was measured in supercritical CO₂, and one is our slope through two measured rates. No barrier of a metal precursor, or on a nitride, was checked. As a rough test of energies, one molecule's ligand exchanges in r²SCAN+rVV10 released this share of a whole cycle's measured heat, which includes the film's condensation: 72% for Al₂O₃. These checks, and any counts of repeated searches, are from calculations in our DFT code, another code. On our DFT code's structures for 81 cases, VASP's barriers and energies differed from that code's by a mean 0.016 eV in r²SCAN+rVV10 (1.4% of their mean size), by 0.009 eV or less in HSE06-D3(BJ) and RPBE (under 1%), and by 0.031 eV in rev-vdW-DF2 (3%). In the 38 quickest of 64 cases that were repeated whole, r²SCAN+rVV10's values differed by a median 0.013 eV (1%). But three of those searches ended with another path or site, and had values up to fourfold, or 1.5 eV, apart.", "In 97 random steps of this kind, searched with one potential, a second search with twice the tries found a path more than 0.1 eV lower, or one with no barrier, in 16, where barriers averaged 0.9 eV. Three slower ones hadn't ended, and neither search can find a mechanism that wasn't among its routes.", "In our DFT code, a finer k-mesh moved barriers and reaction energies by under 0.01 eV on average (under 1%), and by 0.17 eV at most.", "Energies are electronic ones, extrapolated to no smearing, with no zero-point, thermal or entropy terms and no spin–orbit coupling. They hold for this slab and coverage, and the slab's size wasn't varied for this case."], "doubts": ["Some of these results are doubtful; see the notes after them."], "reacting_bonds": {"site_and_mechanism": "at an OH bonded to one Si, whose proton is passed on by an OH bonded to one Si", "bonds_to_form": ["H97–N108", "Si102–O98", "H99–O96"], "bonds_to_break": ["O96–H97", "Si102–N108", "O98–H99"]}, "outcome": "One saddle was found on the path.", "values": [{"quantity": "barrier", "definition": "The energy of the saddle less that of the adsorbed complex. The path itself starts 0.56 eV above the latter, and no barrier between those two was calculated.", "eV": {"r²SCAN+rVV10": 1.34, "HSE06-D3(BJ)": 1.41, "rev-vdW-DF2": 1.25, "RPBE": 0.77, "ωB97M-V on a cluster": 1.48}, "agreement": "The slab's 3 methods with dispersion span 0.16 eV, or 12% of r²SCAN+rVV10's value.", "zero_point_term_to_add_eV": {"r²SCAN+rVV10": -0.14}}, {"quantity": "saddle's energy from the gas", "definition": "The energy of the saddle less that of the reactants apart. It's negative where the saddle lies below the gas's level.", "eV": {"r²SCAN+rVV10": 0.23, "HSE06-D3(BJ)": 0.26, "rev-vdW-DF2": 0.27, "RPBE": 1.27, "ωB97M-V on a cluster": 0.32}, "agreement": "The slab's 3 methods with dispersion agree on the sign, and span 0.04 eV, or 17% of r²SCAN+rVV10's value. RPBE, without dispersion, has the same sign as r²SCAN+rVV10.", "zero_point_term_to_add_eV": {"r²SCAN+rVV10": -0.11}}, {"quantity": "reverse barrier", "definition": "The energy of the saddle less that of the path's end.", "eV": {"r²SCAN+rVV10": 1.28, "HSE06-D3(BJ)": 1.3, "rev-vdW-DF2": 1.21, "RPBE": 1.36, "ωB97M-V on a cluster": 1.41}, "agreement": "The slab's 3 methods with dispersion span 0.09 eV, or 7% of r²SCAN+rVV10's value.", "zero_point_term_to_add_eV": {"r²SCAN+rVV10": -0.1}}, {"quantity": "largest rise", "definition": "Each method's own largest rise from one state to a later one, between the reactants and the products, among the states that it calculated. In r²SCAN+rVV10 it's from the adsorbed complex to the saddle.", "eV": {"r²SCAN+rVV10": 1.34, "HSE06-D3(BJ)": 1.41, "rev-vdW-DF2": 1.25, "RPBE": 1.27, "ωB97M-V on a cluster": 1.48}, "agreement": "The slab's 3 methods with dispersion span 0.16 eV, or 12% of r²SCAN+rVV10's value.", "zero_point_term_to_add_eV": {"r²SCAN+rVV10": -0.14}}, {"quantity": "adsorption energy", "definition": "The energy of the adsorbed complex less that of the reactants apart. It's negative where the gas binds, before it reacts. Only places near the reacting sites were searched.", "eV": {"r²SCAN+rVV10": -1.11, "HSE06-D3(BJ)": -1.15, "rev-vdW-DF2": -0.98, "RPBE": 0.5, "ωB97M-V on a cluster": -1.15}, "agreement": "The slab's 3 methods with dispersion agree on the sign, and span 0.17 eV, or 15% of r²SCAN+rVV10's value. RPBE, without dispersion, has the opposite sign to r²SCAN+rVV10.", "zero_point_term_to_add_eV": {"r²SCAN+rVV10": 0.03}}, {"quantity": "reaction energy", "definition": "The energy of the products apart less that of the reactants apart. It's negative where the step releases energy. The surface after was relaxed from this path's end, and may not be in its lowest form.", "eV": {"r²SCAN+rVV10": -0.46, "HSE06-D3(BJ)": -0.46, "rev-vdW-DF2": -0.4, "RPBE": -0.04, "ωB97M-V on a cluster": -0.52}, "agreement": "The slab's 3 methods with dispersion agree on the sign, and span 0.06 eV, or 13% of r²SCAN+rVV10's value. RPBE, without dispersion, has the same sign as r²SCAN+rVV10.", "zero_point_term_to_add_eV": {"r²SCAN+rVV10": -0.06}}, {"quantity": "reaction energy to the lowest product found", "definition": "The same equation's energy, to the lowest product of a separate search over sites and conformers, which a learned potential proposed and DFT relaxed. No path to that product was calculated. This case's series take this value. Its route or site, before it relaxed: at an OH bonded to one Si, with that group's own hydrogen. In it O92 is bonded to Si102 and Si71; Si102 is bonded to O92, N114, N105 and N111.", "eV": {"r²SCAN+rVV10": -0.81, "HSE06-D3(BJ)": -0.87, "rev-vdW-DF2": -0.73, "RPBE": -0.04}, "agreement": "The slab's 3 methods with dispersion agree on the sign, and span 0.14 eV, or 17% of r²SCAN+rVV10's value. RPBE, without dispersion, has the same sign as r²SCAN+rVV10."}, {"quantity": "reaction energy before anything leaves", "definition": "The energy of the path's end less that of the reactants apart.", "eV": {"r²SCAN+rVV10": -1.05, "HSE06-D3(BJ)": -1.04, "rev-vdW-DF2": -0.94, "RPBE": -0.1, "ωB97M-V on a cluster": -1.09}, "agreement": "The slab's 3 methods with dispersion agree on the sign, and span 0.11 eV, or 10% of r²SCAN+rVV10's value. RPBE, without dispersion, has the same sign as r²SCAN+rVV10.", "zero_point_term_to_add_eV": {"r²SCAN+rVV10": 0.0}}, {"quantity": "desorption energy of what leaves", "definition": "The energy of the products apart less that of the path's end. It includes the surface's relaxation afterwards, and no barrier to it was searched for.", "eV": {"r²SCAN+rVV10": 0.6, "HSE06-D3(BJ)": 0.58, "rev-vdW-DF2": 0.54, "RPBE": 0.06, "ωB97M-V on a cluster": 0.57}, "agreement": "The slab's 3 methods with dispersion agree on the sign, and span 0.06 eV, or 10% of r²SCAN+rVV10's value. RPBE, without dispersion, has the same sign as r²SCAN+rVV10.", "zero_point_term_to_add_eV": {"r²SCAN+rVV10": -0.06}}], "rate_constants": {"about": "log₁₀ of rates in s⁻¹ over one saddle at one site, by harmonic transition-state theory. Each takes its method's energies, and r²SCAN+rVV10's quantum vibrations of the atoms that the zero-point terms cover, with those under 50 cm⁻¹ raised to that. The spread is that of the methods with dispersion. It isn't the whole error, since tunnelling, other paths, anharmonic motion and the other atoms' entropy are left out. None is given where a barrier is too low for the theory, or from a molecule that the method binds by under 3kT. They haven't been checked against measurements, and aren't rates of growth or etching.", "tables": [{"of": "From the gas over the saddle. It's for a free site and an ideal gas at 1 Torr, and holds while adsorbed molecules mostly desorb again. None is given where they would mostly fill the site.", "rates": [{"celsius": 100, "log10_per_second": {"r²SCAN+rVV10": -4.4, "HSE06-D3(BJ)": null, "rev-vdW-DF2": -5.0, "RPBE": -18.5, "ωB97M-V on a cluster": null}}, {"celsius": 200, "log10_per_second": {"r²SCAN+rVV10": -4.0, "HSE06-D3(BJ)": -4.3, "rev-vdW-DF2": -4.5, "RPBE": -15.1, "ωB97M-V on a cluster": -5.0}, "spread_in_decades": 1.0}, {"celsius": 300, "log10_per_second": {"r²SCAN+rVV10": -3.7, "HSE06-D3(BJ)": -4.0, "rev-vdW-DF2": -4.1, "RPBE": -12.9, "ωB97M-V on a cluster": -4.6}, "spread_in_decades": 0.9}, {"celsius": 400, "log10_per_second": {"r²SCAN+rVV10": -3.5, "HSE06-D3(BJ)": -3.7, "rev-vdW-DF2": -3.8, "RPBE": -11.3, "ωB97M-V on a cluster": -4.2}, "spread_in_decades": 0.7}]}, {"of": "From the adsorbed complex over the saddle. The molecule can desorb instead, so this doesn't rank gases by how readily they react.", "rates": [{"celsius": 100, "log10_per_second": {"r²SCAN+rVV10": -4.1, "HSE06-D3(BJ)": -5.1, "rev-vdW-DF2": -2.9, "RPBE": null, "ωB97M-V on a cluster": -6.0}, "spread_in_decades": 3.1}, {"celsius": 200, "log10_per_second": {"r²SCAN+rVV10": -0.7, "HSE06-D3(BJ)": -1.5, "rev-vdW-DF2": 0.3, "RPBE": null, "ωB97M-V on a cluster": -2.2}, "spread_in_decades": 2.5}, {"celsius": 300, "log10_per_second": {"r²SCAN+rVV10": 1.5, "HSE06-D3(BJ)": 0.9, "rev-vdW-DF2": 2.3, "RPBE": null, "ωB97M-V on a cluster": 0.3}, "spread_in_decades": 2.0}, {"celsius": 400, "log10_per_second": {"r²SCAN+rVV10": 3.0, "HSE06-D3(BJ)": 2.5, "rev-vdW-DF2": 3.7, "RPBE": null, "ωB97M-V on a cluster": 2.0}, "spread_in_decades": 1.7}]}, {"of": "Backwards from the path's end over the saddle. The molecule can desorb instead, so this doesn't rank gases by how readily they react.", "rates": [{"celsius": 100, "log10_per_second": {"r²SCAN+rVV10": -4.1, "HSE06-D3(BJ)": -4.4, "rev-vdW-DF2": -3.2, "RPBE": null, "ωB97M-V on a cluster": -5.9}, "spread_in_decades": 2.7}, {"celsius": 200, "log10_per_second": {"r²SCAN+rVV10": -0.8, "HSE06-D3(BJ)": -1.1, "rev-vdW-DF2": -0.1, "RPBE": null, "ωB97M-V on a cluster": -2.2}, "spread_in_decades": 2.1}, {"celsius": 300, "log10_per_second": {"r²SCAN+rVV10": 1.3, "HSE06-D3(BJ)": 1.1, "rev-vdW-DF2": 1.9, "RPBE": null, "ωB97M-V on a cluster": 0.2}, "spread_in_decades": 1.7}, {"celsius": 400, "log10_per_second": {"r²SCAN+rVV10": 2.8, "HSE06-D3(BJ)": 2.7, "rev-vdW-DF2": 3.4, "RPBE": null, "ωB97M-V on a cluster": 1.8}, "spread_in_decades": 1.6}]}]}, "notes": ["Si102–N108 parted between intermediate 1 and the path's end, along a rough scan that rose by 0.02 eV at most and stayed below the highest saddle.", "Where two minima follow each other on the path, the saddle between them wasn't located. They can differ in conformation or in bonding.", "HSE06-D3(BJ)'s exact exchange is on VASP's coarser grid (PRECFOCK = Fast). "], "states": {"about": "All of these are r²SCAN+rVV10's, unless a key names another method. An atom's number is its place in the cell, and a bonded neighbour is any atom within about 1.3 times the sum of the covalent radii, which at a saddle can be a mere contact. Energies count from the surface before the step, with any arriving gas far away. An imaginary wavenumber is from DFT's curvature along a direction that the optimiser's model gave, so its size is roughly a lower limit. Stiff vibrations are the harmonic ones above 1300 cm⁻¹, of the atoms around the reacting bonds alone. A slab's gap and edges are those of the whole thin slab at its k-points, surface states and underside included, so they aren't the material's own. Where a molecule has no bound empty level, its LUMO is a state of its box. The dipole is the whole cell's, and is positive where its positive end is on top. Bader's charges are from VASP's smooth valence density, in basins that critic2 found, and in tests lay up to 0.23 e from those of our DFT code (about 6% of Si's, and 10% of H's). ", "in_order": [{"state": "the surface before the step", "is": "a minimum", "lengths_Å": {"H99–O96": 1.68, "O96–H97": 0.97, "O98–H99": 0.98}, "stiff_vibrations_per_cm": [3445, 3607], "bonded_neighbours_Å": {"O96": "H97 0.97, Si72 1.63", "H97": "O96 0.97", "O98": "H99 0.98, Si74 1.59", "H99": "O98 0.98"}, "bader_charges_e": {"O96": -1.49, "H97": 0.7, "O98": -1.52, "H99": 0.73}, "gap_eV": {"r²SCAN+rVV10": 6.21, "HSE06-D3(BJ)": 7.32}, "band_edges_from_the_vacuum_eV": {"r²SCAN+rVV10": {"highest_filled": -8.14, "lowest_empty": -1.94}, "HSE06-D3(BJ)": {"highest_filled": -9.1, "lowest_empty": -1.78}}, "dipole_e_Å": -0.5}, {"state": "the arriving gas", "is": "a molecule of SiC₄N₄O₄", "lengths_Å": {"Si102–N108": 1.68}, "stiff_vibrations_per_cm": [1497, 1502, 1505, 1507, 2376, 2377, 2382, 2441], "bonded_neighbours_Å": {"Si102": "N111 1.68, N114 1.68, N108 1.68, N105 1.69", "N108": "C107 1.20, Si102 1.68"}, "bader_charges_e": {"Si102": 3.19, "N108": -1.76}, "homo_lumo_gap_eV": {"r²SCAN+rVV10": 6.77, "HSE06-D3(BJ)": 7.72}}, {"state": "the adsorbed complex", "is": "a minimum off the path, the lowest that was found with the gas whole, which may lie at another site", "energy_eV": -1.11, "lengths_Å": {"Si102–N108": 1.69, "O109–H101": 1.84, "O109–H93": 2.38}, "bonded_neighbours_Å": {"H93": "O92 0.96", "H101": "O100 0.97", "Si102": "N114 1.67, N105 1.68, N108 1.69, N111 1.71", "N108": "C107 1.20, Si102 1.69", "O109": "C110 1.18"}, "bader_charges_e": {"H93": 0.67, "H101": 0.68, "Si102": 3.19, "N108": -1.75, "O109": -1.2, "sum over the atoms from the gas": 0.01}, "gap_eV": {"r²SCAN+rVV10": 6.0, "HSE06-D3(BJ)": 6.94}, "dipole_e_Å": -0.64}, {"state": "the path's start", "is": "a minimum", "energy_eV": -0.55, "lengths_Å": {"H97–N108": 2.36, "Si102–O98": 3.4, "H99–O96": 1.6, "O96–H97": 0.97, "Si102–N108": 1.7, "O98–H99": 0.99}}, {"state": "the saddle", "is": "a saddle", "energy_eV": 0.23, "lengths_Å": {"H97–N108": 1.34, "Si102–O98": 1.81, "H99–O96": 1.03, "O96–H97": 1.14, "Si102–N108": 1.82, "O98–H99": 1.48}, "angles_deg": {"O96–H97–N108": 156, "Si102–N108–H97": 115, "N108–Si102–O98": 85, "H99–O98–Si102": 116, "H97–O96–H99": 92, "O98–H99–O96": 149}, "imaginary_wavenumber_per_cm": 407, "bonded_neighbours_Å": {"O96": "H99 1.03, H97 1.14, Si72 1.65", "H97": "O96 1.14, N108 1.34", "O98": "Si74 1.61, Si102 1.81", "H99": "O96 1.03", "Si102": "N105 1.74, N111 1.74, N114 1.79, N108 1.82, O98 1.81", "N108": "C107 1.23, H97 1.34, Si102 1.82"}, "bader_charges_e": {"O96": -1.47, "H97": 0.63, "O98": -1.58, "H99": 0.71, "Si102": 3.2, "N108": -1.66}, "gap_eV": {"r²SCAN+rVV10": 5.17, "HSE06-D3(BJ)": 6.12}, "dipole_e_Å": -0.81}, {"state": "intermediate 1", "is": "a minimum", "energy_eV": 0.13, "lengths_Å": {"H97–N108": 1.08, "Si102–O98": 1.72, "H99–O96": 0.97, "O96–H97": 1.51, "Si102–N108": 1.89, "O98–H99": 1.95}}, {"state": "the path's end", "is": "a minimum", "energy_eV": -1.05, "lengths_Å": {"H97–N108": 1.03, "Si102–O98": 1.63, "H99–O96": 0.97, "O96–H97": 1.76, "Si102–N108": 3.67, "O98–H99": 1.87}, "bonded_neighbours_Å": {"O96": "H99 0.97, Si72 1.63", "H97": "N108 1.03", "O98": "Si74 1.63, Si102 1.63", "H99": "O96 0.97", "Si102": "O98 1.63, N114 1.67, N105 1.69, N111 1.70", "N108": "H97 1.03, C107 1.20"}, "bader_charges_e": {"O96": -1.5, "H97": 0.61, "O98": -1.62, "H99": 0.7, "Si102": 3.2, "N108": -1.5}, "gap_eV": {"r²SCAN+rVV10": 6.12, "HSE06-D3(BJ)": 7.07}, "dipole_e_Å": -0.41}, {"state": "the surface after the step", "is": "a minimum", "lengths_Å": {"Si102–O98": 1.62, "H99–O96": 0.97, "O98–H99": 2.04}, "stiff_vibrations_per_cm": [1468, 1495, 1508, 2355, 2370, 2421, 3739], "bonded_neighbours_Å": {"O96": "H99 0.97, Si72 1.63", "O98": "Si102 1.62, Si74 1.63", "H99": "O96 0.97", "Si102": "O98 1.62, N114 1.67, N105 1.69, N111 1.70"}, "bader_charges_e": {"O96": -1.48, "O98": -1.62, "H99": 0.67, "Si102": 3.2}, "gap_eV": {"r²SCAN+rVV10": 6.31, "HSE06-D3(BJ)": 7.28}, "band_edges_from_the_vacuum_eV": {"r²SCAN+rVV10": {"highest_filled": -8.03, "lowest_empty": -1.72}, "HSE06-D3(BJ)": {"highest_filled": -8.81, "lowest_empty": -1.53}}, "dipole_e_Å": -0.3}, {"state": "the leaving gas", "is": "a molecule of CHNO", "lengths_Å": {"H97–N108": 1.01}, "stiff_vibrations_per_cm": [1330, 2337, 3648], "bonded_neighbours_Å": {"H97": "N108 1.01", "N108": "H97 1.01, C107 1.21"}, "bader_charges_e": {"H97": 0.52, "N108": -1.44}, "homo_lumo_gap_eV": {"r²SCAN+rVV10": 6.99, "HSE06-D3(BJ)": 7.82}}]}, "structures": {"about": "Positions in Å of the reacting groups and the atoms that hold them, with the vacuum along +z. The slab is periodic in its plane, so two bonded atoms may be printed a cell apart. The minima and saddles are r²SCAN+rVV10's.", "the path's start": "Si72 8.15 6.53 14.77; Si74 7.44 1.85 14.83; O96 7.67 5.30 15.75; H97 6.92 5.53 16.30; O98 7.55 2.75 16.15; H99 7.69 3.72 15.99; Si102 4.80 3.32 18.06; O103 1.99 3.65 15.47; C104 3.03 3.57 16.00; N105 4.12 3.50 16.50; O106 7.54 5.49 19.70; C107 6.75 5.00 19.00; N108 5.95 4.55 18.21; O109 7.06 0.14 17.79; C110 6.28 0.97 18.00; N111 5.44 1.78 18.28; O112 2.17 2.69 20.90; C113 2.87 3.09 20.06; N114 3.57 3.56 19.20", "the saddle": "Si72 8.23 6.54 14.74; Si74 7.31 1.94 14.81; O96 7.87 5.26 15.72; H97 7.37 5.23 16.75; O98 7.11 2.98 16.02; H99 7.63 4.28 15.53; Si102 5.91 3.07 17.37; O103 2.34 3.80 15.89; C104 3.46 3.50 16.09; N105 4.60 3.18 16.23; O106 6.26 6.00 19.69; C107 6.44 5.33 18.77; N108 6.69 4.67 17.76; O109 7.45 -0.61 17.60; C110 6.98 0.46 17.75; N111 6.50 1.53 17.95; O112 3.59 2.13 20.45; C113 4.23 2.66 19.63; N114 4.86 3.27 18.81", "the path's end": "Si72 8.39 6.49 14.69; Si74 7.38 1.92 14.80; O96 7.31 5.74 15.66; H97 5.70 5.94 16.34; O98 7.24 2.94 16.07; H99 7.34 4.77 15.66; Si102 6.77 2.68 17.61; O103 2.94 3.06 16.94; C104 4.02 2.79 17.29; N105 5.10 2.47 17.70; O106 2.55 6.28 16.63; C107 3.70 6.04 16.68; N108 4.84 5.72 16.87; O109 8.09 -0.95 17.54; C110 7.80 0.14 17.82; N111 7.51 1.26 18.17; O112 7.22 6.22 19.23; C113 7.24 5.11 18.87; N114 7.31 3.95 18.56"}, "notes_on_the_results": {"doubts": ["The path's start lies 0.56 eV above the adsorbed complex. No path up to it was converged, so a higher saddle may lie there. Or a much easier way may start from that complex."]}, "run_times": ["search for the step's paths with the learned potential PET-MAD and D3(BJ) (114 atoms): 6,482 s on 16 vCPUs (Intel Xeon).", "first guesses at the step's saddles with the learned potential PET-MAD and D3(BJ) (114 atoms): 768 s on 16 vCPUs (AMD EPYC).", "searches for saddles and their ends with a learned potential, and not DFT, 3 runs (114 atoms): 32 to 324 s each on one shared H100.", "relaxations with a learned potential, and not DFT, 2 runs (110 to 114 atoms): 58 s each on one shared H100.", "checks of the proposed structures with the learned potential PET-MAD and D3(BJ), 2 runs (114 atoms): 88 to 2,618 s each on 8 vCPUs (AMD EPYC, Intel Xeon).", "search for the lowest product with the learned potential PET-MAD and D3(BJ) (114 atoms): 967 s on 16 vCPUs (Intel Xeon).", "single points of a molecule or a capped cluster in HSE06-D3(BJ), ωB97M-V, r²SCAN+rVV10, in a triple-zeta basis, in PySCF, 2 runs (4 to 12 atoms): 16 to 39 s each on 8 vCPUs (AMD EPYC).", "single points of a molecule or a capped cluster in HSE06-D3(BJ), ωB97M-V, r²SCAN+rVV10, in a triple-zeta basis, in PySCF, 5 runs (13 to 25 atoms): 111 to 331 s each on 16 vCPUs (AMD EPYC, Intel Xeon)."]}